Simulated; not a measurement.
{"material": "amorphous SiO₂/largely crystalline HfO₂ with an oxide layer of 75% Ta and 25% Ba", "family": "dipole layers between amorphous silica and largely crystalline hafnia", "design": {"dopant": "Ta", "codopant": "Ba", "share": 25}, "added_cations_1e14_per_cm2": {"Ba": 1.81, "Ta": 5.44}, "method": "Learned potentials made this structure. NEP89 quenched the two films, and PET-MAD relaxed them, and then, with every mass set to 25 u, melted the middle of the stack at 5000 K, held it at 3200 K for 4.5 ps, cooled it to 1400 K in 9 ps and then to 100 K, and relaxed it. r²SCAN at 500 eV (PAW, Γ point, dipole correction) then relaxed it for up to 12 steps, towards 0.12 eV/Å. Atoms tagged 0 stayed where the potentials put them, and those tagged 2 moved as one body. The undoped stacks' and crystalline oxides' values were calculated beforehand in the DFT code, with the same PAW files. A threshold shift is the vacuum step of a blank, which is the same stack with a layer of HfO₂, less this stack's.", "check_against_measurements": "This method missed its check: for six elements, differences between mean shifts were 0.32 V off, where 0.25 was allowed and predicting no change gives 0.44. That supports a large change's direction, and not its size. The other quantities are unchecked. No measured shift was compared for Ba.", "limits": "There is no silicon channel, gate metal or fixed charge, and the layer was put at the interface by hand. The potentials have no explicit long-range electrostatics. PET-MAD's energies favour large dipoles more than r²SCAN's do, so it probably exaggerates differences between layers. The slab's free faces can set its gap. The melt's height is fixed by an assumed volume for each oxide, which the added thickness mostly repeats.", "note": "This is one small glass. Its step scatters from glass to glass by 0.6 to 1.2 V, depending on the layer, so only the mean of many is a prediction. A state's shares are as the DFT code divides it among the atoms, and another division would give other shares.", "zero_of_the_shifts": "The blank only adds HfO₂ to HfO₂, which should shift nothing, yet its vacuum step lies 0.26 ± 0.05 V from that of the stack with no layer, for an unknown cause. So the zero of these shifts is unsure by about that much, and those from the blank were mostly more negative than the measured ones.", "threshold_shift_of_all_cells_V": {"mean": -0.51, "standard_error": 0.082, "cells": 127, "mean_from_the_stack_with_no_layer": -0.246}, "r2SCAN": {"vacuum_step_hafnia_less_silica_eV": 0.543, "slab_gap_eV": 3.503, "highest_filled_state_shares": {"O": 0.95, "Si": 0.0, "Hf": 0.05, "Ta": 0.0, "Ba": 0.0}, "lowest_empty_state_shares": {"O": 0.36, "Si": 0.0, "Hf": 0.03, "Ta": 0.59, "Ba": 0.01}, "threshold_shift_V": -1.939, "largest_force_left_eV_per_angstrom": 0.489, "dopants": {"Ba": {"effective_coordination_number": 6.16, "oxygen_bond_angstrom": 2.735, "share_of_its_oxygens_on_Si": 0.15, "share_of_its_oxygens_on_Hf": 0.46}, "Ta": {"effective_coordination_number": 5.01, "oxygen_bond_angstrom": 1.943, "share_of_its_oxygens_on_Si": 0.24, "share_of_its_oxygens_on_Hf": 0.48}}, "Si_O_Si_bridges": 45, "oxygens_on_one_Si": 6, "O_O_bonds": 0}, "structure_from_the_learned_potentials": {"cell_angstrom": [10.5, 10.5, 30.0], "elements": "O O Si O Si O O O O O Si Si O O O O O O O Si O O Si O O O O O Si O O O O Si O Si O Si O O Si O O O Si O O O Si O Si Si Si Si Si O O O O O O O O O Si Si Si Si O Si O Si O O O Hf O O O O O O O Hf Hf O O O O O Hf Hf O O O O O O Hf Hf O O Hf O Hf O O Hf Hf O Hf Hf O O Hf O Hf O O Hf O O O O O O Hf O Hf O O Hf O O O Hf O Hf Hf O O Hf Hf O O O O O Ta Ta O Ta O O O O O O O O O Ta Ba O Ba Ta O O Ta", "tags": "1110110010000111110001001100101010111010100110110100000000110000011111112122121211122221112122111121111112211221122212222121222211221112112221121111111111111111111111111", "positions_angstrom": [[1.901, 3.515, 12.079], [10.255, 4.706, 9.674], [2.222, 0.475, 9.651], [2.556, 7.418, 8.819], [1.255, 2.065, 12.285], [7.452, 1.594, 13.283], [2.048, 0.667, 7.992], [3.734, 3.728, 6.058], [1.59, 9.515, 10.014], [0.396, 8.59, 7.774], [4.088, 7.032, 8.468], [5.14, 9.681, 6.939], [4.251, 5.845, 7.381], [2.126, 1.284, 13.403], [4.353, 7.815, 12.335], [8.052, 3.915, 12.411], [0.102, 7.402, 9.966], [0.952, 5.861, 11.766], [7.866, 5.01, 7.669], [4.957, 4.532, 6.742], [5.914, 10.472, 8.141], [8.269, 10.465, 9.339], [1.022, 4.642, 8.632], [4.654, 8.32, 7.678], [6.266, 1.462, 10.337], [6.101, 9.344, 10.326], [7.579, 8.41, 7.97], [7.849, 2.363, 8.408], [8.614, 2.407, 12.419], [9.134, 9.117, 5.897], [10.186, 2.209, 12.88], [1.551, 3.405, 7.72], [7.129, 4.311, 10.024], [1.189, 8.236, 9.122], [7.713, 8.025, 14.516], [10.225, 6.016, 10.691], [2.746, 5.415, 15.181], [7.139, 3.821, 8.488], [3.661, 5.381, 11.805], [9.204, 5.132, 5.526], [2.218, 4.895, 11.345], [6.347, 9.361, 5.864], [3.873, 10.435, 6.266], [2.25, 4.831, 9.698], [6.778, 9.014, 15.439], [7.524, 7.031, 5.783], [6.233, 5.888, 11.937], [1.416, 1.402, 10.744], [2.306, 0.413, 6.408], [3.796, 0.397, 10.106], [7.704, 5.474, 6.12], [7.001, 9.549, 8.964], [0.225, 5.644, 5.914], [2.143, 3.384, 6.178], [7.676, 8.526, 6.344], [5.615, 3.677, 7.959], [6.231, 4.824, 5.714], [2.024, 1.841, 5.675], [4.855, 6.716, 9.85], [8.771, 1.913, 10.898], [0.423, 7.21, 5.458], [0.58, 5.734, 7.507], [1.295, 9.807, 5.742], [1.266, 4.502, 5.349], [0.193, 8.676, 6.182], [4.785, 6.54, 11.499], [7.506, 5.061, 11.403], [7.787, 1.456, 9.741], [8.733, 6.123, 11.254], [5.951, 0.999, 13.653], [5.172, 0.334, 12.367], [5.288, 0.227, 10.749], [9.202, 6.849, 22.816], [3.739, 8.256, 20.574], [7.452, 9.602, 24.59], [5.704, 8.313, 24.21], [4.035, 0.229, 20.922], [2.206, 4.329, 22.627], [5.648, 7.858, 18.968], [3.956, 1.919, 24.649], [5.905, 2.684, 18.931], [7.809, 9.518, 16.603], [3.381, 10.056, 18.349], [9.208, 3.071, 24.214], [0.453, 0.485, 23.116], [5.71, 4.321, 22.63], [0.458, 1.919, 24.643], [1.805, 3.172, 15.519], [0.385, 0.198, 20.958], [3.992, 2.98, 20.49], [9.202, 8.314, 24.209], [9.344, 9.206, 20.564], [3.949, 9.604, 24.584], [7.453, 7.162, 24.637], [2.258, 5.145, 19.085], [9.226, 5.489, 19.038], [4.003, 5.485, 21.006], [7.558, 8.191, 20.558], [7.454, 5.73, 23.11], [7.417, 1.483, 19.556], [5.87, 0.183, 19.013], [9.941, 0.987, 16.97], [5.662, 9.292, 20.468], [0.318, 2.887, 20.67], [2.222, 9.708, 20.339], [3.951, 7.164, 24.636], [3.954, 4.359, 24.582], [2.128, 3.764, 20.604], [0.286, 1.541, 19.009], [0.449, 9.605, 24.581], [3.952, 5.732, 23.11], [7.401, 6.675, 19.142], [7.484, 5.494, 20.937], [7.458, 1.917, 24.651], [3.954, 0.485, 23.122], [0.455, 4.36, 24.578], [4.018, 6.64, 19.352], [5.708, 9.572, 22.632], [2.204, 6.852, 22.812], [5.708, 3.068, 24.217], [2.206, 1.6, 22.828], [8.986, 0.09, 19.089], [5.703, 6.846, 22.82], [0.628, 8.143, 20.53], [2.201, 9.575, 22.626], [9.206, 4.324, 22.627], [2.207, 3.071, 24.212], [5.707, 1.596, 22.835], [4.199, 1.46, 18.998], [8.975, 2.697, 18.926], [9.204, 1.6, 22.83], [7.455, 0.483, 23.123], [0.468, 5.434, 20.931], [7.553, 6.263, 17.075], [0.709, 5.703, 17.065], [2.203, 8.316, 24.206], [9.39, 8.057, 18.628], [5.733, 4.069, 20.529], [0.453, 5.734, 23.105], [7.458, 4.358, 24.585], [9.198, 9.575, 22.63], [9.156, 4.107, 20.531], [0.482, 6.576, 19.18], [0.454, 7.164, 24.632], [5.754, 5.425, 19.09], [2.216, 1.538, 19.637], [1.089, 3.167, 17.943], [3.012, 8.086, 15.688], [2.21, 9.171, 17.12], [4.132, 6.505, 15.681], [5.584, 5.562, 14.847], [3.116, 1.854, 15.314], [3.865, 5.735, 17.356], [4.828, 1.961, 14.35], [5.629, 7.975, 15.914], [3.741, 2.242, 17.062], [2.236, 7.674, 18.394], [0.908, 10.02, 18.484], [6.178, 10.304, 14.71], [7.452, 2.938, 20.962], [7.41, 0.179, 21.079], [7.313, 6.289, 15.254], [2.522, 9.121, 13.204], [2.581, 0.135, 15.776], [9.373, 3.569, 16.439], [9.559, 9.692, 17.322], [8.549, 5.136, 14.7], [0.417, 8.882, 16.286], [2.096, 4.551, 17.02]]}, "structure_after_r2SCAN": {"cell_angstrom": [10.5, 10.5, 30.0], "elements": "O O Si O Si O O O O O Si Si O O O O O O O Si O O Si O O O O O Si O O O O Si O Si O Si O O Si O O O Si O O O Si O Si Si Si Si Si O O O O O O O O O Si Si Si Si O Si O Si O O O Hf O O O O O O O Hf Hf O O O O O Hf Hf O O O O O O Hf Hf O O Hf O Hf O O Hf Hf O Hf Hf O O Hf O Hf O O Hf O O O O O O Hf O Hf O O Hf O O O Hf O Hf Hf O O Hf Hf O O O O O Ta Ta O Ta O O O O O O O O O Ta Ba O Ba Ta O O Ta", "tags": "1110110010000111110001001100101010111010100110110100000000110000011111112122121211122221112122111121111112211221122212222121222211221112112221121111111111111111111111111", "positions_angstrom": [[1.844, 3.569, 11.986], [10.316, 4.715, 9.724], [2.267, 0.462, 9.625], [2.556, 7.418, 8.819], [1.358, 2.066, 12.172], [7.663, 1.399, 13.011], [2.048, 0.667, 7.992], [3.734, 3.728, 6.058], [1.638, 9.507, 10.008], [0.396, 8.59, 7.774], [4.088, 7.032, 8.468], [5.14, 9.681, 6.939], [4.251, 5.845, 7.381], [2.343, 1.314, 13.182], [4.561, 7.356, 12.804], [8.166, 3.818, 12.392], [0.077, 7.428, 9.95], [1.15, 5.986, 11.689], [7.866, 5.01, 7.669], [4.957, 4.532, 6.742], [5.914, 10.472, 8.141], [8.284, 10.444, 9.328], [1.022, 4.642, 8.632], [4.654, 8.32, 7.678], [6.344, 1.435, 10.358], [6.102, 9.306, 10.302], [7.579, 8.41, 7.97], [7.849, 2.363, 8.408], [8.78, 2.334, 12.303], [9.134, 9.117, 5.897], [10.317, 2.114, 12.812], [1.551, 3.405, 7.72], [7.219, 4.267, 10.018], [1.189, 8.236, 9.122], [8.255, 8.298, 14.05], [10.32, 6.043, 10.726], [3.586, 5.127, 14.718], [7.139, 3.821, 8.488], [3.803, 5.196, 11.653], [9.204, 5.132, 5.526], [2.305, 4.892, 11.255], [6.347, 9.361, 5.864], [3.873, 10.435, 6.266], [2.307, 4.855, 9.612], [7.32, 9.131, 15.125], [7.524, 7.031, 5.783], [6.369, 5.818, 11.825], [1.47, 1.452, 10.627], [2.306, 0.413, 6.408], [3.846, 0.38, 10.081], [7.704, 5.474, 6.12], [7.001, 9.549, 8.964], [0.225, 5.644, 5.914], [2.143, 3.384, 6.178], [7.676, 8.526, 6.344], [5.615, 3.677, 7.959], [6.231, 4.824, 5.714], [2.024, 1.841, 5.675], [4.805, 6.835, 9.925], [8.943, 1.96, 10.75], [0.423, 7.21, 5.458], [0.58, 5.734, 7.507], [1.295, 9.807, 5.742], [1.266, 4.502, 5.349], [0.193, 8.676, 6.182], [4.899, 6.386, 11.541], [7.646, 4.978, 11.397], [7.855, 1.449, 9.723], [8.84, 6.077, 11.31], [6.161, 0.959, 13.488], [5.258, 0.183, 12.337], [5.335, 0.21, 10.729], [9.944, 6.867, 22.265], [4.518, 8.334, 20.016], [8.194, 9.62, 24.038], [6.447, 8.331, 23.659], [4.807, 0.288, 20.382], [2.948, 4.347, 22.075], [6.452, 7.934, 18.434], [4.698, 1.937, 24.097], [6.596, 2.733, 18.389], [8.454, 9.69, 16.157], [4.161, 10.111, 17.755], [9.95, 3.088, 23.663], [1.196, 0.503, 22.564], [6.452, 4.339, 22.078], [1.2, 1.937, 24.092], [2.095, 3.228, 15.327], [1.088, 0.212, 20.421], [4.622, 3.086, 19.862], [9.945, 8.332, 23.657], [10.059, 9.253, 20.023], [4.691, 9.621, 24.033], [8.195, 7.18, 24.085], [3.096, 5.361, 18.605], [9.981, 5.535, 18.51], [4.869, 5.593, 20.454], [8.317, 8.208, 20.052], [8.196, 5.748, 22.559], [8.125, 1.547, 19.017], [6.595, 0.239, 18.473], [10.729, 1.104, 16.494], [6.432, 9.343, 19.933], [0.983, 2.837, 20.274], [2.963, 9.744, 19.861], [4.693, 7.182, 24.085], [4.696, 4.377, 24.031], [2.728, 3.814, 19.972], [0.995, 1.552, 18.583], [1.192, 9.623, 24.029], [4.694, 5.75, 22.559], [8.153, 6.724, 18.618], [8.208, 5.515, 20.378], [8.2, 1.935, 24.1], [4.697, 0.503, 22.571], [1.198, 4.378, 24.026], [4.808, 6.726, 18.776], [6.45, 9.59, 22.08], [2.947, 6.87, 22.261], [6.45, 3.086, 23.665], [2.949, 1.618, 22.277], [9.707, 0.16, 18.565], [6.446, 6.864, 22.268], [1.331, 8.169, 20.035], [2.944, 9.593, 22.075], [9.948, 4.342, 22.075], [2.949, 3.089, 23.661], [6.449, 1.614, 22.284], [4.905, 1.494, 18.5], [9.701, 2.758, 18.405], [9.947, 1.618, 22.279], [8.198, 0.5, 22.572], [1.224, 5.414, 20.36], [8.396, 6.361, 16.557], [1.521, 5.803, 16.588], [2.945, 8.334, 23.654], [10.133, 8.14, 18.067], [6.422, 4.142, 19.963], [1.195, 5.752, 22.553], [8.201, 4.376, 24.033], [9.94, 9.593, 22.078], [9.866, 4.129, 19.999], [1.223, 6.653, 18.674], [1.196, 7.182, 24.081], [6.519, 5.465, 18.472], [2.929, 1.356, 19.154], [1.946, 3.372, 17.908], [3.601, 8.087, 15.248], [2.903, 9.215, 16.699], [4.776, 6.578, 14.916], [6.364, 5.652, 14.378], [3.482, 1.998, 14.96], [4.557, 5.969, 16.739], [5.168, 2.135, 13.981], [6.302, 7.958, 15.556], [4.247, 2.459, 16.627], [2.955, 7.786, 17.967], [1.591, 10.027, 17.954], [6.441, 10.387, 14.64], [8.149, 2.978, 20.418], [8.152, 0.211, 20.52], [8.016, 6.495, 14.771], [2.514, 9.093, 13.205], [3.248, 0.207, 15.338], [10.12, 3.902, 16.069], [10.266, 9.809, 16.786], [9.303, 5.44, 14.132], [1.091, 9.032, 15.654], [2.919, 4.65, 16.637]]}, "run_times": ["melt and quench of 2 cells with the learned potential PET-MAD, 64 runs (169 atoms): 2,035 to 5,130 s each on 4 vCPUs (AMD EPYC, Intel Xeon).", "r²SCAN relaxation, 128 runs (169 atoms): 124 to 1,449 s each on 16 vCPUs (AMD EPYC, Intel Xeon).", "HSE06 single point, 4 runs (169 atoms): 440 to 736 s each on 16 vCPUs (AMD EPYC, Intel Xeon)."]}